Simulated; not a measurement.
{"formula": "BaTm2ZnO5", "space_group": "Pnma", "property": "the electronic and static permittivities, Born charges and optical vibrations at Γ", "method": {"name": "the dielectric response, starting from the crystal as relaxed in HSE06", "program": "our DFT code", "run_in": "HSE06", "as_run": ["Our DFT code calculated the response to a field and the vibrations at Γ by perturbation theory in HSE06, for the relaxed crystal. The force constants come from a coarser k-mesh than usual, and are corrected by the change that r²SCAN shows between the two."], "by_quantity": ["birefringence: HSE06, of the electrons alone, at long wavelengths; in size", "refractive index: HSE06, of the electrons alone, at long wavelengths"], "in_general": "Perturbation theory gives the electronic permittivity and, except in most magnets, the Born charges. Where it can't take the ground state's functional, another stands in. Harmonic vibrations give the ions' part. Against measurements, r²SCAN's electronic permittivity was typically 5% off (HSE06's 2%), at worst 31% high or 66% low, and the top frequency 3%. Across 120 crystals, r²SCAN's static permittivity was typically 4% off below 20, and 21% above. Our DFT code gives the electrons' response and force constants. A repeat uses VASP. Our own scripts take slopes where runs give only forces or Berry phases, impose symmetry and sum rules, find the modes, and apply Gonze and Lee's formulas.", "caveats": ["Our PAW files hold the 4f electrons of Tm in the core, as those of a trivalent ion, so its 4f moments and levels are left out unless a method treats that shell by name."]}, "notes": ["Our DFT code calculated the response to a field and the vibrations at Γ by perturbation theory in HSE06, for the relaxed crystal. The force constants come from a coarser k-mesh than usual, and are corrected by the change that r²SCAN shows between the two."], "structure": {"cell": {"a": 12.164, "b": 5.635, "c": 6.987}, "sites": [["Ba", "4c", 0.1012, 0.25, 0.0784], ["Tm", "4c", 0.2082, 0.25, 0.6205], ["Tm", "4c", 0.4259, 0.25, 0.9003], ["Zn", "4c", 0.3494, 0.25, 0.3091], ["O", "4c", 0.3984, 0.25, 0.5782], ["O", "8d", 0.0663, 0.5004, 0.6625], ["O", "8d", 0.2247, 0.5004, 0.3609]], "relaxed_in": "HSE06", "starting_structure": "a measured one from the Crystallography Open Database"}, "values": {"electronic_permittivity": 3.94, "static_permittivity": 19.0, "refractive_index": 1.985, "birefringence": 0.012, "lowest_optical_vibration_at_Γ_in_cm⁻¹": 52, "highest_vibration_at_Γ_without_the_longitudinal_shift_in_cm⁻¹": 623, "highest_vibration_at_Γ_with_the_longitudinal_shift_in_cm⁻¹": 623}, "notes_on_the_results": {"notes": ["Electronic permittivity ε∞, with the ions held: 3.96 along a, 3.95 along b and 3.91 along c, with a mean of 3.94. Well below the gap and above the vibrations, the mean gives a refractive index of 1.985, and the birefringence is 0.012.", "Born charges in e, as means over directions, with their range over an element's sites: Ba +2.77, Tm +3.63 to +3.75, Zn +2.08, O −2.47 to −2.41.", "Static permittivity, with the ions free and the cell held: 17.8 along a, 20.4 along b and 18.9 along c, with a mean of 19.0. Of the 15.1 that the ions add to the mean, 1.99 comes from the vibration at 278 cm⁻¹ (kinetic energy 78% O and 12% Tm), 1.72 from that at 219 cm⁻¹ (83% O and 17% Zn) and 1.49 from that at 293 cm⁻¹ (76% O and 21% Zn). The lowest vibration that adds 0.1 or more is at 71 cm⁻¹ (69% Ba and 27% Tm), and adds 0.16. The polar vibrations' mean frequency, weighted by what each adds and taken over inverse squares, is 164 cm⁻¹.", "Optical vibrations at Γ, without the longitudinal shift, run from 52 to 623 cm⁻¹, and number 105. The lowest one's kinetic energy is 54% Tm, 20% Ba and 17% O, and the highest one's 99% O. With the field that a long polar wave brings, the polar vibrations reach 620 cm⁻¹ at most, so the highest frequency is still the 623 of one that isn't polar."]}, "run_times": {"this_calculation": ["Our DFT code, HSE06 DFPT Γ-point phonons with their ground state (36 atoms, 8 k-points): 50 min on 16 vCPUs (Intel Xeon).", "Our DFT code, r²SCAN DFPT Γ-point phonons with their ground state, 2 runs (36 atoms): 9.2 min (8 k-points) and 19 min (24 k-points) on 16 vCPUs (Intel Xeon).", "Our DFT code, HSE06 single point (36 atoms, 8 k-points): 84 s on 16 vCPUs (AMD EPYC).", "Our DFT code, HSE06 DFPT permittivity and Born charges with their ground state (36 atoms, 8 k-points): 11 min on 16 vCPUs (AMD EPYC).", "Together these used 24 vCPU-hours."]}}